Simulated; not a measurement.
{"formula": "Cu7Cd4As", "space_group": "Pnnm", "property": "relaxed structure and formation energy", "method": {"name": "r²SCAN", "program": "dft", "known_error": "On alloys and other crystals with few anions or none in our tests, it missed measured formation enthalpies by 0.05 eV per atom and volumes by 1.5% on average. Its competing phases and elements may have used any of our builds. Put on one zero, their energies agreed within 0.13 meV per atom in nine of ten, but about one magnetic run in fifty ended in another state."}, "notes": ["A learned potential took the relaxation's first steps, and DFT finished it. No distortion of lower symmetry was looked for, except any that an order of spins or orbitals brings, so the crystal may be unstable against one.", "The hull is built from a list of measured and predicted phases of these elements, in the same method. Most of those were relaxed by a learned potential and then loosely by DFT, which in a few left the potential's cell as it was.", "In our tests the cohesive energies of 22 transition metals missed by 0.4 eV per atom on average, and a compound carries its elements' errors in proportion.", "The states at the Fermi level are averaged over about 0.1 eV.", "A label such as Cu1 counts that element's sites, in the structure's order.", "The formation energy is relative to fcc Cu, hcp Cd and black As (not its usual form).", "Our list of phases has no other structure of this formula, so none was compared."], "structure": {"cell": {"a": 7.125, "b": 9.851, "c": 5.063}, "sites": [["Cu", "2a", 0, 0, 0], ["Cu", "4g", 0.0182, 0.2505, 0], ["Cu", "8h", 0.239, 0.6221, 0.2552], ["Cd", "4g", 0.3414, 0.8685, 0], ["Cd", "4g", 0.406, 0.3661, 0], ["As", "2c", 0, 0.5, 0]], "relaxed_in": "r²SCAN", "before_relaxation": {"source": "a measured one from the Crystallography Open Database", "space_group": "Pnnm", "cell": {"a": 7.125, "b": 9.883, "c": 5.089}, "sites": [["Cu", "2a", 0, 0, 0], ["Cu", "4g", 0.0187, 0.2506, 0], ["Cu", "8h", 0.2388, 0.6214, 0.2545], ["Cd", "4g", 0.3455, 0.8689, 0], ["Cd", "4g", 0.402, 0.3668, 0], ["As", "2c", 0, 0.5, 0]]}}, "values": {"formation_energy_eV_per_atom": -0.022, "energy_above_hull_meV_per_atom": 22, "cohesive_energy_eV_per_atom": 2.89, "band_gap_eV": 0.0, "states_at_fermi_level_per_eV_per_atom": 0.28, "unenhanced_sommerfeld_coefficient_mJ_per_K2_per_mol_of_atoms": 0.66, "density_g_per_cm3": 9.06, "volume_Å3_per_atom": 14.81, "magnetic_order": "none", "dimensions_of_bonding": 3, "is_polar": false, "nearest_neighbours_Å": {"Cu–As": 2.45, "Cu–Cu": 2.47, "Cu–Cd": 2.76}, "neighbours": {"Cu1": "6 Cu (2 at 2.47 and 4 at 2.54 Å) and 6 Cd (2 at 2.76 and 4 at 2.93 Å) [icosahedron]", "Cu2": "1 As at 2.46 Å, 5 Cu (1 at 2.47, 2 at 2.48 and 2 at 2.57 Å) and 6 Cd at 2.82 to 2.99 Å", "Cu3": "1 As at 2.45 Å, 5 Cu at 2.48 to 2.58 Å and 6 Cd at 2.84 to 3.09 Å", "Cd1": "10 Cu at 2.76 to 3.09 Å, 4 Cd (1 at 2.93, 2 at 3.08 and 1 at 3.44 Å) and 2 As at 3.06 Å", "Cd2": "11 Cu at 2.84 to 3.07 Å, 4 Cd (1 at 2.93, 1 at 2.96 and 2 at 3.08 Å) and 1 As at 3.18 Å", "As": "6 Cu (4 at 2.45 and 2 at 2.46 Å) and 6 Cd (4 at 3.06 and 2 at 3.18 Å)"}, "lowest_mixture_of_other_formulas": [{"formula": "CuCd", "space_group": "Fd-3m", "share_of_atoms": 0.417, "formation_energy_eV_per_atom": -0.013, "structure_is_by_analogy": true}, {"formula": "Cu", "share_of_atoms": 0.375}, {"formula": "Cd3As2", "space_group": "I4_1/acd", "share_of_atoms": 0.208, "formation_energy_eV_per_atom": -0.182, "structure_is_from": "the Materials Project"}], "energy_above_that_mixture_meV_per_atom": 22}, "measured": ["Measured at an unlisted temperature: a = 7.125 Å, b = 9.883 Å and c = 5.089 Å (Osters et al., Inorganic Chemistry, 2012; COD 4329802). The relaxed volume is 0.8% smaller. In the measured cell, the relaxed fractional coordinates put every atom within 0.03 Å of its measured place.", "Measured: volume 14.93 Å³/atom (293 K, diffraction)."], "notes_on_the_results": {"notes": ["The relaxed crystal is itself among the listed phases, and the Materials Project or the COD lists a sample in its space group.", "No lower state came from starting with parallel spins."]}, "run_times": {"relaxation_and_ground_state": ["r²SCAN single point, 2 runs (24 atoms): 49 s (96 k-points, light settings) and 57 s (36 k-points, spin-polarised) on 4 vCPUs (Intel Xeon).", "r²SCAN single point, 3 runs (24 atoms): from 12 s to 21 s (both of those: 96 k-points, spin-polarised, light settings) on 16 vCPUs (AMD EPYC), summing to 53 s.", "r²SCAN relaxation, 2 runs (24 atoms): 21 s (108 k-points, 5 steps) and 56 s (240 k-points, 4 steps) on 16 vCPUs.", "r²SCAN single point with band energies (24 atoms, 120 k-points, bands at 137 k-points): 51 s on 16 vCPUs (Intel Xeon).", "Together these used 55 vCPU-minutes."]}}